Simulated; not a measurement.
{"formula": "Y2C3", "space_group": "I-43d", "property": "relaxed structure and formation energy", "method": {"name": "r²SCAN", "program": "dft", "known_error": "On alloys and other crystals with few anions or none in our tests, it missed measured formation enthalpies by 0.05 eV per atom and volumes by 1.5% on average. Its competing phases and elements may have used any of our builds. Put on one zero, their energies agreed within 0.13 meV per atom in nine of ten, but about one magnetic run in fifty ended in another state."}, "notes": ["A learned potential took the relaxation's first steps, and DFT finished it. No distortion of lower symmetry was looked for, except any that an order of spins or orbitals brings, so the crystal may be unstable against one.", "The hull is built from a list of measured and predicted phases of these elements, in the same method. Most of those were relaxed by a learned potential and then loosely by DFT, which in a few left the potential's cell as it was.", "In our tests the cohesive energies of 22 transition metals missed by 0.4 eV per atom on average, and a compound carries its elements' errors in proportion.", "The formation energy is relative to hcp Y (ferromagnetic in r²SCAN, unlike the real metal; the moments lower that metal by about 40 meV per Y atom) and graphite.", "Our list of phases has no other structure of this formula, so none was compared."], "caution": "Some of these results are doubtful; see the notes after them.", "values": {"formation_energy_eV_per_atom": -0.394, "energy_above_hull_meV_per_atom": 70, "cohesive_energy_eV_per_atom": 6.61, "band_gap_eV": 0.0, "states_at_fermi_level_per_eV_per_atom": 0.24, "unenhanced_sommerfeld_coefficient_mJ_per_K2_per_mol_of_atoms": 0.57, "density_g_per_cm3": 5.07, "volume_Å3_per_atom": 14.0, "magnetic_order": "none", "dimensions_of_bonding": 3, "is_polar": false, "nearest_neighbours_Å": {"C–C": 1.33, "Y–C": 2.51}, "neighbours": {"Y": "9 C (3 at 2.51, 3 at 2.63 and 3 at 2.82 Å) and 5 Y (3 at 3.40 and 2 at 3.57 Å)", "C": "1 C at 1.33 Å and 6 Y (2 at 2.51, 2 at 2.63 and 2 at 2.82 Å)"}, "lowest_mixture_of_other_formulas": [{"formula": "Y3C4", "space_group": "P4/mnc", "share_of_atoms": 0.56, "formation_energy_eV_per_atom": -0.475, "structure_is_from": "the Materials Project"}, {"formula": "Y4C7", "space_group": "P2_1/c", "share_of_atoms": 0.44, "formation_energy_eV_per_atom": -0.451, "structure_is_from": "the Materials Project"}], "energy_above_that_mixture_meV_per_atom": 70}, "measured": ["The measured Debye temperature is about 530 K, from the heat capacity, on a single-phase sample (quoted by Harada et al., arXiv:cond-mat/0612578, 2006).", "The measured superconducting critical temperature is 15.7 K, a value that varies with sintering conditions, by ac susceptibility, on a polycrystal (Harada et al., arXiv:cond-mat/0612578, 2006).", "Another published value of the superconducting critical temperature is 18 K, the highest of samples that range down to 15 K, by magnetic susceptibility, on a polycrystal (Amano et al., arXiv:cond-mat/0311517, 2003).", "Measured: Sommerfeld coefficient 1.26 mJ/(K²·mol of atoms) (Pu2C3 type).", "Measured: band gap 0 eV (Pu2C3 type, a metal, no gap).", "Measured: density 5.09 g/cm³ (Pu2C3 type, X-ray density; prepared at 70 kbar, 1300 C, X-ray diffraction)."], "structure": {"cell": {"a": 8.243}, "sites": [["Y", "16c", 0.0501, 0.0501, 0.0501], ["C", "24d", 0.2944, 0, 0.25]], "relaxed_in": "r²SCAN", "before_relaxation": {"source": "a calculated one from the Materials Project", "space_group": "I-43d", "cell": {"a": 8.24}, "sites": [["Y", "16c", 0.0503, 0.0503, 0.0503], ["C", "24d", 0.2942, 0, 0.25]]}}, "notes_on_the_results": {"notes": ["The states at the Fermi level are averaged over about 0.1 eV. Its bands overlap so little that this average may be what gives it most of them, so they and the Sommerfeld coefficient are only rough.", "Through its 9 C, Y shares faces with 11 Y, edges with 3 Y, and corners with 6 Y.", "The relaxed crystal is itself among the listed phases, one from the Materials Project, and the Materials Project or the COD lists a sample in its space group.", "No lower state came from starting with parallel spins.", "It has no gap, as the valence and conduction bands overlap, by at least 0.15 eV."]}, "run_times": {"relaxation_and_ground_state": ["r²SCAN single point, 5 runs (20 atoms): from 9 s (5×5×5 k-mesh, light settings) to 17 s (7×7×7 k-mesh) on 4 vCPUs (AMD EPYC), summing to 73 s.", "r²SCAN relaxation (20 atoms, 6×6×6 k-mesh, 5 steps): 10 s on 16 vCPUs (AMD EPYC).", "r²SCAN single point with band energies, 4 runs (20 atoms, 6×6×6 k-mesh): from 9 s (bands at 47 k-points) to 24 s (bands at 134 k-points) on 16 vCPUs (AMD EPYC), summing to 62 s.", "r²SCAN single point with band energies, 2 runs (20 atoms, 6×6×6 k-mesh): 22 s (bands at 23 k-points) and 22 s (bands at 19 k-points) on 4 vCPUs (AMD EPYC).", "Together these used 27 vCPU-minutes."]}}